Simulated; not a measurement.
{"formula": "InNbO4", "space_group": "P2/c", "property": "the elastic constants, and the bulk, shear and Young's moduli", "method": {"name": "small strains, starting from the crystal as relaxed in rVV10", "program": "VASP 6.6.1", "run_in": "rVV10", "as_run": ["VASP strained the relaxed crystal, in rVV10."], "in_general": "The cell is strained slightly along each independent direction, its atoms are relaxed, and the elastic constants are read from the stresses, in the ground state's own method and magnetic order. The moduli are Hill's means for a dense polycrystal at 0 K. They say how a perfect crystal gives at first, and nothing of when it yields or breaks. Our DFT code, VASP or ABINIT gives the forces and stresses, and our own scripts fit the constants to them. Outside our DFT code they also relax the atoms, and they correct VASP's stress for its cutoff."}, "notes": ["VASP strained the relaxed crystal, in rVV10."], "values": {"bulk_modulus_in_GPa": 161, "shear_modulus_in_GPa": 61, "Young's_modulus_in_GPa": 163}, "structure": {"cell": {"a": 4.905, "b": 5.886, "c": 5.226, "beta": 91.01}, "sites": [["In", "2e", 0, 0.1817, 0.25], ["Nb", "2f", 0.5, 0.6776, 0.25], ["O", "4g", 0.2417, 0.1187, 0.599], ["O", "4g", 0.285, 0.3981, 0.0612]], "relaxed_in": "rVV10", "starting_structure": "a measured one from the Crystallography Open Database"}, "notes_on_the_results": {"notes": ["Elastic constants in GPa (atoms relaxed under strains of about 1%, x along a and y in the plane of a and b): C₁₁ = 234, C₁₂ = 135, C₁₃ = 135, C₂₂ = 222, C₂₃ = 101, C₃₃ = 262, C₄₄ = 65.3, C₅₅ = 83.6, C₆₆ = 53.4, C₁₅ = 1.2, C₂₅ = −8.6, C₃₅ = 15.5, C₄₆ = −11.8.", "A polycrystal, by Hill's mean: bulk modulus 161 GPa, shear modulus 61.3 GPa, Young's modulus 163 GPa, Poisson's ratio 0.33."]}, "run_times": {"this_calculation": ["The learned potential PET-OMat, finite-difference Hessian to precondition DFT's relaxation, 9 runs (12 atoms): 11 to 12 s each on 4 vCPUs (AMD EPYC), summing to 1.8 min.", "VASP, rVV10 relaxation in a fixed cell for the elastic constants, 9 runs (12 atoms, 120 k-points): from 3.4 min (2 steps) to 8.1 min (4 steps) on 16 vCPUs, summing to 46 min.", "Together these used 12 vCPU-hours."]}}